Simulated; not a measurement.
{"formula": "Nb2RhIr9", "space_group": "P4/mmm", "property": "electric field gradients and quadrupole couplings", "method": {"name": "r²SCAN", "program": "dft", "known_error": "These runs use's own PAW data, which differ from the ground state's."}, "notes": ["The gradients are for atoms at rest. Vzz is the tensor's principal value of largest size. A coupling is the size of eQVzz/h, for the isotope's tabulated quadrupole moment Q (Stone, IAEA, INDC(NDS)-0833, 2021). A site's number counts its element's sites in the structure's order.", "Spin–orbit coupling is left out, which can move the gradients at and beside Ir. In our tests it moved some heavy elements' by next to nothing, and Bi's in Bi₂Se₃ by over half."], "caution": "Some of these results are doubtful; see the notes after them.", "structure": {"cell": {"a": 3.879, "c": 11.647}, "sites": [["Nb", "2g", 0, 0, 0.3304], ["Rh", "1a", 0, 0, 0], ["Ir", "1c", 0.5, 0.5, 0], ["Ir", "2e", 0, 0.5, 0.5], ["Ir", "2h", 0.5, 0.5, 0.3331], ["Ir", "4i", 0, 0.5, 0.1655]], "relaxed_in": "r²SCAN", "starting_structure": "a calculated one from the Alexandria database"}, "values": {"sites": {"Nb": {"Vzz_1e21_V_per_m2": -1.31, "asymmetry": 0.0, "isotope": "93Nb", "quadrupole_coupling_size_MHz": 10.2, "highest_NQR_line_MHz": 1.69}, "Rh": {"Vzz_1e21_V_per_m2": null}, "Ir1": {"Vzz_1e21_V_per_m2": 1.86, "asymmetry": 0.0, "Vzz_axis": "along c", "isotope": "191Ir", "quadrupole_coupling_size_MHz": 36.7, "highest_NQR_line_MHz": 18.3}, "Ir2": {"Vzz_1e21_V_per_m2": 1.99, "asymmetry": 0.29, "Vzz_axis": "along c", "isotope": "191Ir", "quadrupole_coupling_size_MHz": 39.2, "highest_NQR_line_MHz": 19.9}, "Ir3": {"Vzz_1e21_V_per_m2": -3.66, "asymmetry": 0.0, "Vzz_axis": "along c", "isotope": "191Ir", "quadrupole_coupling_size_MHz": 72.3, "highest_NQR_line_MHz": 36.1}, "Ir4": {"Vzz_1e21_V_per_m2": -0.58, "asymmetry": 0.63, "Vzz_axis": "along c", "isotope": "191Ir", "quadrupole_coupling_size_MHz": 11.5, "highest_NQR_line_MHz": 6.12}}}, "ground_state": {"method": "r²SCAN", "program": "dft", "energy_above_hull_meV_per_atom": 42, "magnetic_order": "none"}, "notes_on_the_results": {"notes": ["In 10²¹ V/m², Vzz comes out as +0.15 (asymmetry 0.00) at Rh. That isn't given as a value, since it changes much with the k-points.", "At Ir1, a coarser mesh of k-points changes the gradient by 18%.", "At Ir3, a coarser mesh of k-points changes the gradient by 6%.", "At Ir4, a coarser mesh of k-points changes the gradient by 20%.", "By Löwdin's projections in the DFT code, Ir1's d orbitals hold 7.88 electrons, and dxy + dx²−y² − (dxz + dyz)/2 − dz² is +0.02, with z along the axis of Vzz; Ir2's d orbitals hold 7.89 electrons, and dxy + dx²−y² − (dxz + dyz)/2 − dz² is −0.02, with z along the axis of Vzz; Ir3's d orbitals hold 7.88 electrons, and dxy + dx²−y² − (dxz + dyz)/2 − dz² is +0.05, with z along the axis of Vzz. These counts move charge from anions to cations, so they compare only between sites with like neighbours, and to about 0.03 electron. A positive imbalance makes Vzz more positive, but uneven p orbitals, which aren't counted, often outweigh it.", "The gradient at Ir1, Ir2, Ir3 and Ir4 is less sure than the known error says.", "At Nb, a coarser mesh of k-points may change the gradient by up to a quarter, or by 0.04 × 10²¹ V/m² where it is small."]}, "run_times": {"this_property": ["r²SCAN single point with electric field gradients (12 atoms, 1,024 k-points): 65 s on 4 vCPUs (Intel Xeon).", "r²SCAN single point with electric field gradients on a coarser k-mesh as a check (12 atoms, 486 k-points): 53 s on 4 vCPUs (Intel Xeon).", "r²SCAN single point (12 atoms, 486 k-points): 22 s on 4 vCPUs (AMD EPYC).", "Together these used 9.3 vCPU-minutes."]}}